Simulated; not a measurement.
{"formula": "Tl2CaSnO6", "space_group": "R3", "property": "refractive index and optical absorption", "method": {"name": "r²SCAN by independent particles, moved to HSE06's gap, without excitons, local fields, phonons or spin–orbit coupling", "program": "dft", "known_error": "In our tests on 54 crystals with direct gaps over 1.2 eV, it missed the refractive index measured below the gap by 3% on average, while Abbe numbers were about a quarter too high, and absorption near the edge was often only half the measured."}, "notes": ["If p, d or f levels of Tl form a band edge, spin–orbit coupling mixes them, which can brighten a weak or forbidden transition, though not one that parity forbids.", "The onsets share the error of HSE06's gap. In our tests on 31 oxides and halides of Zn, Cd, Ga, In, Ge, Sn or Sb, HSE06's gap was nearly always narrower than the measured one, by 0.55 eV on average.", "The remaining notes are on the crystal's structure and ground state.", "The gap of an oxide of Zn, Cd, In or tetravalent Sn in r²SCAN is often half the real one."], "caution": "Some of these results are doubtful; see the notes after them.", "values": {"refractive_index_at_long_wavelengths": 2.21, "electronic_permittivity": 4.89, "refractive_index_at_589_nm": 2.41, "refractive_index_at_589_nm_by_polarisation": {"across c": 2.43, "along c": 2.36}, "birefringence_at_long_wavelengths": 0.088, "birefringence_at_589_nm": 0.067, "abbe_number": null, "onset_of_direct_absorption_at_1_per_μm_eV": 2.31, "onset_above_band_gap_eV": 0.5, "onset_of_direct_absorption_at_10_per_μm_eV": 2.85, "direct_absorption_at_589_nm_per_μm": 0.26, "efficiency_of_an_ideal_solar_cell_0.5_μm_thick_by_direct_absorption_percent": 14.5}, "structure": {"cell": {"a": 5.665, "c": 14.91}, "sites": [["Tl", "3a", 0, 0, 0], ["Tl", "3a", 0, 0, 0.4964], ["Ca", "3a", 0, 0, 0.2195], ["Sn", "3a", 0, 0, 0.7118], ["O", "9b", 0.0358, 0.3355, 0.7791], ["O", "9b", 0.0542, 0.6687, 0.2866]], "relaxed_in": "r²SCAN", "starting_structure": "a calculated one from the Alexandria database"}, "ground_state": {"method": "r²SCAN", "program": "dft", "energy_above_hull_meV_per_atom": 26, "magnetic_order": "none"}, "notes_on_the_results": {"notes": ["Every transition is moved up by 0.77 eV, which makes the least direct gap 1.82 eV, as in HSE06. That is also its band gap, to within 0.02 eV.", "The transition across r²SCAN's least direct gap, at Γ, is weak: its Kane energy 2|p|²/m is 0.05 eV, as a mean over polarisations (0.07 across c and 0.00 along c). That is summed over the 2 transitions within about 0.03 eV of the lowest. The first transition at that point whose mean Kane energy is 1 eV or more lies 0.51 eV higher.", "Direct absorption that is under 1 per μm, but can still matter in a thick piece, begins at the least direct gap of 1.82 eV.", "The polarisations' onsets lie close together: their spread, from where one reaches 1 per μm to where all do, is 0.01 eV.", "Up to 9 eV, the mean ε₂, smoothed by 0.1 eV, has peaks of 5.2 at 5.1 eV and 4.1 at 8.6 eV.", "Light of 589 nm lies above the direct gap, so the index there is the real part of a complex one, which we haven't tested and which can change fast with the wavelength. The mean index rises by 0.2523 from 656 to 486 nm, for an Abbe number of 5.6, which doesn't count, since the crystal absorbs at or near those wavelengths.", "Sunlight (AM1.5G) offers 19.3 mA/cm² above the band gap of 1.81 eV, of which a film 500 nm thick on a mirror, with no reflection at its front, absorbs 10.5. With only the radiative loss of a perfect absorber with that gap, a film's efficiency would be 14.5%."]}, "run_times": {"this_property": ["HSE06 single point with band energies (10 atoms, 5×5×5 k-mesh, bands at 4 k-points): 44 s on 16 vCPUs (Intel Xeon).", "r²SCAN single point with independent-particle optics (10 atoms, 5×5×5 k-mesh, 79 bands, k·p interpolation between the k-points): 26 s on 4 vCPUs (Intel Xeon).", "r²SCAN single point with independent-particle optics (10 atoms, 5×5×5 k-mesh, 1 k-point for the optics, 19 empty bands): 11 s on 4 vCPUs (Intel Xeon).", "Together these used 14 vCPU-minutes."]}}